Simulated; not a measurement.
{"formula": "Ba4GaBi", "space_group": "C2/c", "property": "electric field gradients and quadrupole couplings", "method": {"name": "r²SCAN", "program": "dft", "known_error": "These runs use the DFT code's usual PAW data, as the ground state did."}, "notes": ["Spin–orbit coupling is left out, which can move the gradients at and beside Bi. In our tests it moved some heavy elements' by next to nothing, and Bi's in Bi₂Se₃ by over half.", "The gradients are those of the magnetic state, whose order, uneven filling of the orbitals or slight distortion can give a site a gradient or an asymmetry that the structure's symmetry forbids. Where it makes a site's atoms differ, the largest is given. An NQR line leaves out the hyperfine field of that order, which would split it."], "caution": "Some of these results are doubtful; see the notes after them.", "values": {"sites": {"Ba1": {"Vzz_1e21_V_per_m2": -5.87, "asymmetry": 0.18, "isotope": "137Ba", "quadrupole_coupling_size_MHz": 33.5, "highest_NQR_line_MHz": 16.8}, "Ba2": {"Vzz_1e21_V_per_m2": -11.3, "asymmetry": 0.76, "isotope": "137Ba", "quadrupole_coupling_size_MHz": 64.3, "highest_NQR_line_MHz": 35.2}, "Ga": {"Vzz_1e21_V_per_m2": 9.35, "asymmetry": 0.08, "isotope": "69Ga", "quadrupole_coupling_size_MHz": 38.6, "highest_NQR_line_MHz": 19.3}, "Bi": {"Vzz_1e21_V_per_m2": 17.4, "asymmetry": 0.33, "Vzz_axis": "at 66° to its shortest bond (to Ba)", "isotope": "209Bi", "quadrupole_coupling_size_MHz": 177, "highest_NQR_line_MHz": 29.3}}}, "structure": {"cell": {"a": 10.825, "b": 15.547, "c": 7.813, "beta": 121.76}, "sites": [["Ba", "8f", 0.1174, 0.1742, 0.084], ["Ba", "8f", 0.2057, 0.4403, 0.2846], ["Ga", "4e", 0, 0.9987, 0.25], ["Bi", "4e", 0, 0.6345, 0.25]], "relaxed_in": "r²SCAN", "starting_structure": "a calculated one from the Alexandria database"}, "ground_state": {"method": "r²SCAN", "program": "dft", "energy_above_hull_meV_per_atom": null, "magnetic_order": "ferromagnetic", "kind_of_order_is_decided_in_this_method": false}, "notes_on_the_results": {"notes": ["The gradients are for atoms at rest. Vzz is the tensor's principal value of largest size. A coupling is the size of eQVzz/h, for the isotope's tabulated quadrupole moment Q (Stone, IAEA, INDC(NDS)-0833, 2021, and for Bi arXiv:2503.19488). A site's number counts its element's sites in the structure's order.", "By Löwdin's projections in the DFT code, Bi's p orbital along the axis of Vzz holds 1.30 electrons, and the two across it 1.32 each on average. These counts move charge from anions to cations, so they compare only between sites with like neighbours, and to about 0.03 electron. In our tests an imbalance of under 0.2 electron followed the gradient poorly.", "At Ba1, Ba2 and Ga, a coarser mesh of k-points may change the gradient by up to a quarter, or by 0.04 × 10²¹ V/m² where it is small.", "The remaining notes are on the crystal's structure and ground state.", "The magnetic order is undecided, since a rougher run with opposed spins, which are slight within the atomic spheres, ended near or below parallel spins and wasn't followed up. DFT often gives a metal weak moments that the real one lacks, so this one's may not be real.", "We don't give the energy above the hull, which is in doubt."]}, "run_times": {"this_property": ["r²SCAN single point with electric field gradients (12 atoms, 320 k-points, spin-polarised): 8.1 min on 16 vCPUs (Intel Xeon).", "r²SCAN single point with electric field gradients on a coarser k-mesh as a check (12 atoms, 160 k-points, spin-polarised): 2.6 min on 16 vCPUs (Intel Xeon).", "r²SCAN single point (12 atoms, 160 k-points, spin-polarised): 14 min on 16 vCPUs (AMD EPYC).", "Together these used 6.7 vCPU-hours."]}}